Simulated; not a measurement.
{"material": "Bi(0001) on PbWO₄(001) (scheelite structure)", "family": "metal films on oxides and halides", "design": {"metal": "Bi(0001)", "substrate": "PbWO4(001)"}, "interface": "Bi(0001) on PbWO₄(001) (scheelite structure)", "metal_structure": "α-arsenic", "model": "A clean film on a clean face, at 0 K. It is strained to a common cell with at least six of its atoms to a layer, and never to a smaller one or a multiple of that, even where the two lattices match, so it usually meets the face at many different sites. The work of adhesion is the work to part them, or twice the metal's surface energy if that is less. The contact angle follows from it by the Young–Dupré equation.", "method": "r²SCAN+rVV10 with PAW at 450 eV, in the DFT code. The learned potential PET-MAD searched for the face's reconstruction and the film's placing, and DFT relaxed the lowest that it found, with the ceramic's lower half held and the film's outer layers rigid. There is no dipole correction. Each material's crystal and surface energy, and an insulator's band edges, were calculated once beforehand, and aren't among this design's timed runs.", "check_against_measurements": {"summary": "The work of adhesion was compared with published wetting, mostly read at second hand (Harding 1970, Ogino 1973, Li 1992, Gladkikh 2015, and others). Nearly all is of liquid drops, whose works were divided by 0.78, the median ratio of the liquids' measured tensions to the calculated surface energies. On 46 pairs, changes were 0.73 J/m² off, against 0.84 for predicting none, but changes of substrate alone were no better than predicting none, and Fe, Co and Ni on silica came out about 1 J/m² too low. So the least change is supported only for a change of metal. A single contact angle, fitted to all pairs, does better, at 0.60. Pairs that reacted in the laboratory were left out, though some are allowed here, such as Ti on MgO. The angle was not scored, and the height and the barrier are unchecked. Three pairs that were found later, on Y₂O₃ and BaTiO₃, were missed by 0.4 to 0.6 J/m², and leave those figures nearly as they are. Only 16 of the listed crystals were compared, so the rest are unchecked, as are films of Sb, Bi and compounds.", "properties": {"work of adhesion": {"bar": "missed, with an error in a change of 0.73 J/m² where at most 0.45 was allowed, and 73% of signs right where 80% were needed", "least_change_taken_as_resolved": "0.8 J/m²"}}, "failed": {"a work of adhesion's change between two substrates": "an error in a change of 0.68 J/m², against a bar of 0.45 and 0.60 for predicting no change"}}, "known_limit": "The work to part is the strained film's, while the metal's surface energy is the unstrained one. The contact angle, the cap on the work of adhesion and any interface energy therefore mix the two, and may be biased where the strain changes the film's area by over 5%, as it does in this cell. The size of that bias wasn't calculated.", "warnings": ["A barrier below about 1 eV may be no barrier at all, since r²SCAN's Fermi level stops near its own conduction edge, which lies up to 0.8 eV below HSE06's.", "There is no Hubbard U, and no spin unless the metal is a magnet, so electrons that pass to the oxide's cations are poorly described.", "There is no spin–orbit coupling, which weakens the bonds of metallic bismuth, and lowers the conduction edge of a compound of lead or bismuth."], "work_of_adhesion_J_per_m2": 0.32, "work_to_part_J_per_m2": 0.32, "work_to_part_before_sides_relax_J_per_m2": 0.34, "work_to_part_by_PET_MAD_J_per_m2": 0.2, "given_back_as_sides_relax_J_per_m2": {"film": 0.01, "ceramic": 0.01}, "contact_angle_degrees": 88, "metal_surface_energy_J_per_m2": 0.31, "ceramic_surface_energy_mean_of_both_faces_J_per_m2": 0.52, "first_layer_above_highest_ceramic_atom_angstrom": 2.65, "first_layer_to_nearest_ceramic_atom": {"Bi–O": {"least_angstrom": 3.14, "mean_angstrom": 3.44, "film_atoms": 9, "film_atoms_near_the_least": 4, "near_means_within_angstrom": 0.35}, "Bi–Pb": {"least_angstrom": 3.56, "mean_angstrom": 4.14, "film_atoms": 9, "film_atoms_near_the_least": 4, "near_means_within_angstrom": 0.35}, "Bi–W": {"least_angstrom": 3.87, "mean_angstrom": 4.33, "film_atoms": 9, "film_atoms_near_the_least": 5, "near_means_within_angstrom": 0.35}}, "in_the_top_angstrom_of_a_cell_of_the_bare_face": "2 O and 1 Pb", "area_angstrom2": 148.6, "film_principal_strains": [-0.0152, -0.0524], "angle_as_laid_between_film_shortest_in_plane_bond_and_face_shortest_repeat_degrees": 15.9, "k_mesh": [4, 2, 1], "electron_barrier_with_HSE06_edges_eV": 0.95, "ceramic_HSE06_gap_on_its_mesh_eV": 4.36, "barrier_range_over_the_middle_atoms_eV": 0.34, "barrier_definition": "The bulk's HSE06 conduction edge, lined up on the electrostatic potential at the slab's middle atoms, less the slab's r²SCAN+rVV10 Fermi level. The range is the span of those atoms' line-ups. That span is between single sites of a thin, relaxed slab, and isn't the mean's error. In 173 test designs the innermost atoms alone moved the mean by at most about 0.25 eV.", "bulk_HSE06_and_r2SCAN_edges_seconds_on_16_CPUs": 376, "crystals": ["PbWO₄ is indexed in I41/a, with a = 5.452 Å, c = 11.933 Å, as DFT relaxed it. It started from the Crystallography Open Database's entry 9009813, which PET-MAD relaxed first.", "Bi is indexed in R-3m, with a = 4.521 Å, c = 12.034 Å, as DFT relaxed it. It started from the Crystallography Open Database's entry 9009658, which PET-MAD relaxed first."], "structure_relaxed_by_PET_MAD": {"cell_angstrom": [[5.452, 5.452, 0.0], [-10.905, 16.357, 0.0], [0.0, 0.0, 34.698]], "elements": ["O", "O", "O", "O", "O", "O", "O", "O", "O", "O", "Pb", "Pb", "Pb", "Pb", "Pb", "W", "W", "W", "W", "W", "O", "O", "O", "O", "O", "O", "O", "O", "O", "O", "O", "O", "O", "O", "O", "O", "O", "O", "O", "O", "Pb", "Pb", "Pb", "Pb", "Pb", "W", "W", "W", "W", "W", "O", "O", "O", "O", "O", "O", "O", "O", "O", "O", "O", "O", "O", "O", "O", "O", "O", "O", "O", "O", "Pb", "Pb", "Pb", "Pb", "Pb", "W", "W", "W", "W", "W", "O", "O", "O", "O", "O", "O", "O", "O", "O", "O", "O", "O", "O", "O", "O", "O", "O", "O", "O", "O", "Pb", "Pb", "Pb", "Pb", "Pb", "W", "W", "W", "W", "W", "O", "O", "O", "O", "O", "O", "O", "O", "O", "O", "Bi", "Bi", "Bi", "Bi", "Bi", "Bi", "Bi", "Bi", "Bi", "Bi", "Bi", "Bi", "Bi", "Bi", "Bi", "Bi", "Bi", "Bi", "Bi", "Bi", "Bi", "Bi", "Bi", "Bi", "Bi", "Bi", "Bi", "Bi", "Bi", "Bi", "Bi", "Bi", "Bi", "Bi", "Bi", "Bi", "Bi", "Bi", "Bi", "Bi", "Bi", "Bi", "Bi", "Bi", "Bi", "Bi", "Bi", "Bi", "Bi", "Bi", "Bi", "Bi", "Bi", "Bi"], "positions_angstrom": [[-4.708, 15.014, 5.5], [-4.708, 20.467, 5.5], [0.745, 4.11, 5.5], [0.745, 9.562, 5.5], [-4.708, 9.562, 5.5], [-0.926, 12.71, 5.535], [-6.378, 12.71, 5.535], [-6.378, 18.163, 5.535], [-0.926, 1.806, 5.535], [-0.926, 7.258, 5.535], [-2.641, 11.039, 6.462], [-2.641, 16.491, 6.462], [-8.093, 16.491, 6.462], [2.811, 5.586, 6.462], [-2.641, 5.586, 6.462], [-5.404, 13.784, 6.525], [-5.404, 19.236, 6.525], [0.048, 2.879, 6.525], [0.048, 8.331, 6.525], [-5.404, 8.331, 6.525], [-4.011, 12.85, 7.264], [-4.011, 18.302, 7.264], [1.441, 1.945, 7.264], [1.441, 7.398, 7.264], [-4.011, 7.398, 7.264], [-1.116, 14.646, 7.633], [-6.568, 14.646, 7.633], [-6.568, 20.098, 7.633], [-1.116, 3.741, 7.633], [-1.116, 9.194, 7.633], [-1.188, 11.8, 8.341], [-6.641, 11.8, 8.341], [-6.641, 17.252, 8.341], [4.264, 6.348, 8.341], [-1.188, 6.348, 8.341], [-4.071, 15.645, 8.387], [-9.524, 15.645, 8.387], [1.381, 4.74, 8.387], [1.381, 10.192, 8.387], [-4.071, 10.192, 8.387], [-2.675, 13.67, 9.351], [-8.127, 13.67, 9.351], [-8.127, 19.122, 9.351], [2.777, 8.217, 9.351], [-2.675, 8.217, 9.351], [-5.432, 10.901, 9.331], [-5.432, 16.353, 9.331], [-10.884, 16.353, 9.331], [0.021, 5.448, 9.331], [0.021, 10.901, 9.331], [-4.668, 12.168, 10.332], [-4.668, 17.621, 10.332], [0.785, 1.264, 10.332], [0.785, 6.716, 10.332], [0.785, 12.168, 10.332], [-6.237, 9.641, 10.332], [-6.237, 15.094, 10.332], [-6.237, 20.546, 10.332], [-0.785, 4.189, 10.332], [-0.785, 9.641, 10.332], [-1.975, 12.125, 11.508], [-7.424, 12.135, 11.501], [-7.436, 17.572, 11.528], [3.481, 6.679, 11.492], [-1.978, 6.674, 11.516], [-3.478, 15.137, 11.474], [-8.936, 15.131, 11.48], [1.97, 4.229, 11.462], [1.973, 9.684, 11.479], [-3.484, 9.679, 11.473], [-5.399, 13.658, 12.338], [-5.417, 19.107, 12.34], [0.046, 2.75, 12.332], [0.046, 8.204, 12.338], [-5.416, 8.202, 12.338], [-2.726, 10.894, 12.527], [-2.718, 16.355, 12.521], [-8.184, 16.339, 12.546], [2.731, 5.447, 12.51], [-2.723, 5.443, 12.538], [-3.979, 11.804, 13.469], [-3.975, 17.255, 13.473], [-9.438, 17.256, 13.484], [1.481, 6.353, 13.46], [-3.984, 6.35, 13.481], [-1.37, 15.586, 13.45], [-6.821, 15.58, 13.475], [4.078, 4.683, 13.446], [-1.367, 4.671, 13.459], [-1.374, 10.131, 13.465], [-1.339, 12.825, 14.479], [-6.782, 12.818, 14.446], [-6.808, 18.28, 14.488], [4.127, 7.366, 14.464], [-1.349, 7.36, 14.439], [-3.907, 14.624, 14.245], [-9.34, 14.638, 14.207], [1.534, 3.726, 14.218], [1.562, 9.179, 14.229], [-3.909, 9.181, 14.217], [-5.406, 10.99, 15.287], [-5.394, 16.448, 15.29], [0.031, 0.09, 15.29], [0.059, 5.539, 15.277], [0.044, 10.994, 15.289], [-2.691, 13.748, 15.284], [-8.123, 13.759, 15.24], [2.733, 2.842, 15.27], [2.785, 8.306, 15.264], [-2.696, 8.285, 15.24], [-3.587, 12.643, 16.322], [-3.568, 18.124, 16.295], [-9.085, 18.104, 16.308], [1.887, 7.214, 16.31], [-3.59, 7.187, 16.288], [-1.959, 14.947, 16.34], [-7.395, 14.943, 16.323], [3.448, 4.043, 16.334], [-1.93, 4.049, 16.325], [-1.961, 9.457, 16.328], [-0.065, 16.597, 19.031], [-1.264, 12.33, 19.012], [2.952, 13.547, 19.08], [-3.116, 19.615, 19.066], [-4.322, 15.402, 19.021], [-6.117, 22.643, 18.992], [-1.865, 23.834, 19.038], [-9.184, 25.694, 19.035], [-4.91, 26.903, 19.011], [-0.648, 19.045, 20.702], [-1.868, 14.783, 20.655], [2.382, 16.022, 20.704], [-3.692, 22.083, 20.715], [-4.89, 17.813, 20.758], [-6.713, 25.093, 20.651], [-7.908, 20.849, 20.658], [1.148, 11.761, 20.753], [-5.483, 29.325, 20.734], [1.895, 18.549, 23.574], [0.684, 14.308, 23.574], [-0.528, 10.068, 23.574], [-1.134, 21.578, 23.574], [-2.346, 17.338, 23.574], [-4.163, 24.607, 23.574], [-5.375, 20.367, 23.574], [-7.192, 27.636, 23.574], [-8.404, 23.396, 23.574], [0.078, 16.732, 25.186], [-1.134, 12.491, 25.186], [3.107, 13.703, 25.186], [-2.951, 19.761, 25.186], [-4.163, 15.52, 25.186], [-5.98, 22.79, 25.186], [-1.74, 24.002, 25.186], [-9.01, 25.819, 25.186], [-4.769, 27.031, 25.186], [-0.528, 19.155, 27.585], [-1.74, 14.914, 27.585], [2.501, 16.126, 27.585], [-3.557, 22.184, 27.585], [-4.769, 17.943, 27.585], [-6.586, 25.213, 27.585], [-7.798, 20.972, 27.585], [1.289, 11.885, 27.585], [-5.375, 29.454, 27.585], [1.895, 18.549, 29.198], [0.684, 14.308, 29.198], [-0.528, 10.068, 29.198], [-1.134, 21.578, 29.198], [-2.346, 17.338, 29.198], [-4.163, 24.607, 29.198], [-5.375, 20.367, 29.198], [-7.192, 27.636, 29.198], [-8.404, 23.396, 29.198]]}, "structure_relaxed_by_DFT": {"cell_angstrom": [[5.452, 5.452, 0.0], [-10.905, 16.357, 0.0], [0.0, 0.0, 34.698]], "elements": ["O", "O", "O", "O", "O", "O", "O", "O", "O", "O", "Pb", "Pb", "Pb", "Pb", "Pb", "W", "W", "W", "W", "W", "O", "O", "O", "O", "O", "O", "O", "O", "O", "O", "O", "O", "O", "O", "O", "O", "O", "O", "O", "O", "Pb", "Pb", "Pb", "Pb", "Pb", "W", "W", "W", "W", "W", "O", "O", "O", "O", "O", "O", "O", "O", "O", "O", "O", "O", "O", "O", "O", "O", "O", "O", "O", "O", "Pb", "Pb", "Pb", "Pb", "Pb", "W", "W", "W", "W", "W", "O", "O", "O", "O", "O", "O", "O", "O", "O", "O", "O", "O", "O", "O", "O", "O", "O", "O", "O", "O", "Pb", "Pb", "Pb", "Pb", "Pb", "W", "W", "W", "W", "W", "O", "O", "O", "O", "O", "O", "O", "O", "O", "O", "Bi", "Bi", "Bi", "Bi", "Bi", "Bi", "Bi", "Bi", "Bi", "Bi", "Bi", "Bi", "Bi", "Bi", "Bi", "Bi", "Bi", "Bi", "Bi", "Bi", "Bi", "Bi", "Bi", "Bi", "Bi", "Bi", "Bi", "Bi", "Bi", "Bi", "Bi", "Bi", "Bi", "Bi", "Bi", "Bi", "Bi", "Bi", "Bi", "Bi", "Bi", "Bi", "Bi", "Bi", "Bi", "Bi", "Bi", "Bi", "Bi", "Bi", "Bi", "Bi", "Bi", "Bi"], "positions_angstrom": [[-4.708, 15.014, 5.5], [-4.708, 20.467, 5.5], [0.745, 4.11, 5.5], [0.745, 9.562, 5.5], [-4.708, 9.562, 5.5], [-0.926, 12.71, 5.535], [-6.378, 12.71, 5.535], [-6.378, 18.163, 5.535], [-0.926, 1.806, 5.535], [-0.926, 7.258, 5.535], [-2.641, 11.039, 6.462], [-2.641, 16.491, 6.462], [-8.093, 16.491, 6.462], [2.811, 5.586, 6.462], [-2.641, 5.586, 6.462], [-5.404, 13.784, 6.525], [-5.404, 19.236, 6.525], [0.048, 2.879, 6.525], [0.048, 8.331, 6.525], [-5.404, 8.331, 6.525], [-4.011, 12.85, 7.264], [-4.011, 18.302, 7.264], [1.441, 1.945, 7.264], [1.441, 7.398, 7.264], [-4.011, 7.398, 7.264], [-1.116, 14.646, 7.633], [-6.568, 14.646, 7.633], [-6.568, 20.098, 7.633], [-1.116, 3.741, 7.633], [-1.116, 9.194, 7.633], [-1.188, 11.8, 8.341], [-6.641, 11.8, 8.341], [-6.641, 17.252, 8.341], [4.264, 6.348, 8.341], [-1.188, 6.348, 8.341], [-4.071, 15.645, 8.387], [-9.524, 15.645, 8.387], [1.381, 4.74, 8.387], [1.381, 10.192, 8.387], [-4.071, 10.192, 8.387], [-2.675, 13.67, 9.351], [-8.127, 13.67, 9.351], [-8.127, 19.122, 9.351], [2.777, 8.217, 9.351], [-2.675, 8.217, 9.351], [-5.432, 10.901, 9.331], [-5.432, 16.353, 9.331], [-10.884, 16.353, 9.331], [0.021, 5.448, 9.331], [0.021, 10.901, 9.331], [-4.668, 12.168, 10.332], [-4.668, 17.621, 10.332], [0.785, 1.264, 10.332], [0.785, 6.716, 10.332], [0.785, 12.168, 10.332], [-6.237, 9.641, 10.332], [-6.237, 15.094, 10.332], [-6.237, 20.546, 10.332], [-0.785, 4.189, 10.332], [-0.785, 9.641, 10.332], [-1.962, 12.12, 11.436], [-7.415, 12.125, 11.438], [-7.422, 17.572, 11.456], [3.491, 6.672, 11.425], [-1.97, 6.671, 11.455], [-3.496, 15.15, 11.388], [-8.948, 15.153, 11.381], [1.954, 4.245, 11.372], [1.958, 9.701, 11.39], [-3.497, 9.701, 11.369], [-5.386, 13.665, 12.344], [-5.407, 19.122, 12.347], [0.054, 2.754, 12.338], [0.061, 8.218, 12.348], [-5.41, 8.208, 12.337], [-2.72, 10.885, 12.457], [-2.718, 16.345, 12.461], [-8.175, 16.334, 12.475], [2.734, 5.438, 12.448], [-2.721, 5.435, 12.476], [-3.922, 11.842, 13.413], [-3.931, 17.285, 13.425], [-9.387, 17.284, 13.428], [1.532, 6.388, 13.412], [-3.94, 6.377, 13.432], [-1.357, 15.585, 13.374], [-6.793, 15.594, 13.388], [4.098, 4.692, 13.368], [-1.345, 4.681, 13.382], [-1.345, 10.146, 13.379], [-1.296, 12.849, 14.462], [-6.728, 12.827, 14.423], [-6.769, 18.31, 14.464], [4.178, 7.383, 14.448], [-1.304, 7.389, 14.426], [-3.848, 14.674, 14.099], [-9.265, 14.674, 14.041], [1.599, 3.776, 14.055], [1.633, 9.22, 14.078], [-3.834, 9.234, 14.024], [-5.372, 11.045, 15.306], [-5.368, 16.505, 15.304], [0.054, 0.151, 15.326], [0.096, 5.594, 15.292], [0.059, 11.064, 15.322], [-2.674, 13.807, 15.195], [-8.097, 13.806, 15.137], [2.746, 2.903, 15.174], [2.811, 8.361, 15.174], [-2.683, 8.355, 15.131], [-3.643, 12.756, 16.22], [-3.61, 18.222, 16.176], [-9.152, 18.216, 16.189], [1.85, 7.323, 16.213], [-3.666, 7.317, 16.158], [-1.973, 15.032, 16.234], [-7.395, 15.014, 16.201], [3.422, 4.133, 16.222], [-1.929, 4.13, 16.214], [-1.994, 9.564, 16.2], [-0.053, 16.63, 18.858], [-1.193, 12.326, 18.804], [2.989, 13.526, 18.989], [-3.144, 19.638, 18.98], [-4.329, 15.442, 18.844], [-6.089, 22.673, 18.817], [-1.79, 23.807, 18.889], [-9.218, 25.743, 18.897], [-4.902, 26.933, 18.862], [-0.626, 19.077, 20.546], [-1.856, 14.779, 20.438], [2.417, 16.062, 20.516], [-3.686, 22.133, 20.581], [-4.871, 17.796, 20.669], [-6.72, 25.118, 20.474], [-7.875, 20.852, 20.464], [1.14, 11.781, 20.649], [-5.444, 29.337, 20.63], [1.854, 18.51, 23.241], [0.643, 14.27, 23.241], [-0.569, 10.029, 23.241], [-1.175, 21.54, 23.241], [-2.386, 17.299, 23.241], [-4.204, 24.569, 23.241], [-5.415, 20.328, 23.241], [-7.233, 27.598, 23.241], [-8.444, 23.357, 23.241], [0.037, 16.693, 24.853], [-1.175, 12.452, 24.853], [3.066, 13.664, 24.853], [-2.992, 19.722, 24.853], [-4.204, 15.481, 24.853], [-6.021, 22.751, 24.853], [-1.78, 23.963, 24.853], [-9.05, 25.78, 24.853], [-4.81, 26.992, 24.853], [-0.569, 19.116, 27.252], [-1.78, 14.876, 27.252], [2.46, 16.087, 27.252], [-3.598, 22.145, 27.252], [-4.81, 17.905, 27.252], [-6.627, 25.174, 27.252], [-7.839, 20.934, 27.252], [1.249, 11.846, 27.252], [-5.415, 29.415, 27.252], [1.854, 18.51, 28.865], [0.643, 14.27, 28.865], [-0.569, 10.029, 28.865], [-1.175, 21.54, 28.865], [-2.386, 17.299, 28.865], [-4.204, 24.569, 28.865], [-5.415, 20.328, 28.865], [-7.233, 27.598, 28.865], [-8.444, 23.357, 28.865]]}, "run_times": ["search of a film's placings with PET-MAD (174 atoms): 249 s on 16 vCPUs (AMD EPYC).", "r²SCAN+rVV10 relaxation of a slab (174 atoms): 519 s on 60 vCPUs (AMD EPYC).", "r²SCAN+rVV10 relaxation of a slab, 4 runs (54 to 120 atoms): 47 to 214 s each on 16 vCPUs (AMD EPYC).", "r²SCAN+rVV10 levels of a slab (174 atoms): 159 s on 60 vCPUs (AMD EPYC)."]}